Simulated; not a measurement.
{"series": "on amorphous SiO₂ with 4.1 OH per nm²: first Si(nPr)L₃ binds at O–H and loses L as HL; and in this step H₂O replaces the grafted group's L with OH, releasing HL", "what_changes": "the ligand L", "about": "These values are gathered from the members' own records, and the series may have further members that aren't given here. A pair of members is compared in the methods that have both. The methods disagree on it if two put it in opposite orders, each by more than any stated margin, and it's otherwise too close to tell if one is within that margin. Signs are counted likewise. A percentage is null where the mean size is within the margin. Agreement between methods doesn't show that they're right.", "quantities": [{"quantity": "the barrier from the lowest earlier minimum on the surface to the saddle, in eV", "methods_and_checks": ["Plane-wave PAW DFT on slabs in the DFT code, with no zero-point terms. A learned potential proposed the structures, r²SCAN+rVV10 converged them, and any other method is a single point on those. This sort of step missed our check against measurements. Against 4 measured apparent activation energies, of silanes with silica's OH and of water with Al–CH₃, with zero-point terms added, r²SCAN+rVV10 was off by 0.27 eV on average (31% of their mean size), and too low in 2. On the same structures the error was 0.26 eV (30%) in HSE06-D3(BJ), 0.28 eV (33%) in rev-vdW-DF2, 0.48 eV (56%) in RPBE. Of 5 differences over 0.3 eV between those cases, r²SCAN+rVV10 had the right sign in 3, and was off by 0.45 eV (55%) on average. One reference was measured in supercritical CO₂, and one is our slope through two measured rates. No barrier of a metal precursor, or on a nitride, was checked. As a rough test of energies, one molecule's ligand exchanges in r²SCAN+rVV10 released this share of a whole cycle's measured heat, which includes the film's condensation: 72% for Al₂O₃. RPBE has no dispersion term, so can put a state that dispersion binds, as it does a large adsorbed molecule, far too high. The methods' agreement is therefore also counted without it. A value “on a cluster” is a hybrid's on the slab, corrected to the named method on a cluster that is cut from it, and so isn't independent of that hybrid's."], "members": [{"member": "Cl", "note": "Its own record lists a doubt. It lies at whichever site of one amorphous patch its own search chose, so a difference from another member can be that of their sites.", "r²SCAN+rVV10": 0.81, "CCSD(T) on a cluster": 0.91, "HSE06-D3(BJ)": 0.86, "rev-vdW-DF2": 0.79, "RPBE": 0.89, "ωB97M-V": 0.83}, {"member": "OMe", "note": "It lies at whichever site of one amorphous patch its own search chose, so a difference from another member can be that of their sites.", "r²SCAN+rVV10": 0.98, "CCSD(T) on a cluster": 1.12, "HSE06-D3(BJ)": 1.04, "rev-vdW-DF2": 0.99, "RPBE": 1.29, "ωB97M-V": 1.08}], "agreement": {"margin": 0.03, "all methods but CCSD(T) on a cluster and RPBE": {"on_each_member's_sign": {"agree": 2, "disagree": 0}, "on_each_pair's_order": {"agree": 1, "disagree": 0}}, "all methods": {"on_each_member's_sign": {"agree": 2, "disagree": 0}, "on_each_pair's_order": {"agree": 1, "disagree": 0}}, "HSE06-D3(BJ) against r²SCAN+rVV10": {"on_each_member's_sign": {"agree": 2, "disagree": 0}, "on_each_pair's_order": {"agree": 1, "disagree": 0}, "mean_difference": 0.055, "mean_absolute_difference_as_percent_of_the_mean_size": 6.1, "mean_absolute_difference_in_changes_between_members_as_percent_of_their_mean_size": 5.9}, "rev-vdW-DF2 against r²SCAN+rVV10": {"on_each_member's_sign": {"agree": 2, "disagree": 0}, "on_each_pair's_order": {"agree": 1, "disagree": 0}, "mean_difference": -0.005, "mean_absolute_difference_as_percent_of_the_mean_size": 1.7, "mean_absolute_difference_in_changes_between_members_as_percent_of_their_mean_size": 17.6}, "ωB97M-V against r²SCAN+rVV10": {"on_each_member's_sign": {"agree": 2, "disagree": 0}, "on_each_pair's_order": {"agree": 1, "disagree": 0}, "mean_difference": 0.06, "mean_absolute_difference_as_percent_of_the_mean_size": 6.7, "mean_absolute_difference_in_changes_between_members_as_percent_of_their_mean_size": 47.1}, "CCSD(T) on a cluster against r²SCAN+rVV10": {"on_each_member's_sign": {"agree": 2, "disagree": 0}, "on_each_pair's_order": {"agree": 1, "disagree": 0}, "mean_difference": 0.12, "mean_absolute_difference_as_percent_of_the_mean_size": 13.4, "mean_absolute_difference_in_changes_between_members_as_percent_of_their_mean_size": 23.5}, "RPBE against r²SCAN+rVV10": {"on_each_member's_sign": {"agree": 2, "disagree": 0}, "on_each_pair's_order": {"agree": 1, "disagree": 0}, "mean_difference": 0.195, "mean_absolute_difference_as_percent_of_the_mean_size": 21.8, "mean_absolute_difference_in_changes_between_members_as_percent_of_their_mean_size": 135.3}}}, {"quantity": "the largest rise on the whole way from the reactants to the products, any desorption included, in eV", "methods_and_checks": ["Plane-wave PAW DFT on slabs in the DFT code, with no zero-point terms. A learned potential proposed the structures, r²SCAN+rVV10 converged them, and any other method is a single point on those. This sort of step missed our check against measurements. Against 4 measured apparent activation energies, of silanes with silica's OH and of water with Al–CH₃, with zero-point terms added, r²SCAN+rVV10 was off by 0.27 eV on average (31% of their mean size), and too low in 2. On the same structures the error was 0.26 eV (30%) in HSE06-D3(BJ), 0.28 eV (33%) in rev-vdW-DF2, 0.48 eV (56%) in RPBE. Of 5 differences over 0.3 eV between those cases, r²SCAN+rVV10 had the right sign in 3, and was off by 0.45 eV (55%) on average. One reference was measured in supercritical CO₂, and one is our slope through two measured rates. No barrier of a metal precursor, or on a nitride, was checked. As a rough test of energies, one molecule's ligand exchanges in r²SCAN+rVV10 released this share of a whole cycle's measured heat, which includes the film's condensation: 72% for Al₂O₃. RPBE has no dispersion term, so can put a state that dispersion binds, as it does a large adsorbed molecule, far too high. The methods' agreement is therefore also counted without it. A value “on a cluster” is a hybrid's on the slab, corrected to the named method on a cluster that is cut from it, and so isn't independent of that hybrid's."], "members": [{"member": "Cl", "note": "Its own record lists a doubt. It lies at whichever site of one amorphous patch its own search chose, so a difference from another member can be that of their sites.", "r²SCAN+rVV10": 0.81, "CCSD(T) on a cluster": 0.91, "HSE06-D3(BJ)": 0.86, "rev-vdW-DF2": 0.79, "RPBE": 0.89, "ωB97M-V": 0.83}, {"member": "OMe", "note": "It lies at whichever site of one amorphous patch its own search chose, so a difference from another member can be that of their sites.", "r²SCAN+rVV10": 0.98, "CCSD(T) on a cluster": 1.12, "HSE06-D3(BJ)": 1.04, "rev-vdW-DF2": 0.99, "RPBE": 1.34, "ωB97M-V": 1.08}], "agreement": {"margin": 0.03, "all methods but CCSD(T) on a cluster and RPBE": {"on_each_member's_sign": {"agree": 2, "disagree": 0}, "on_each_pair's_order": {"agree": 1, "disagree": 0}}, "all methods": {"on_each_member's_sign": {"agree": 2, "disagree": 0}, "on_each_pair's_order": {"agree": 1, "disagree": 0}}, "HSE06-D3(BJ) against r²SCAN+rVV10": {"on_each_member's_sign": {"agree": 2, "disagree": 0}, "on_each_pair's_order": {"agree": 1, "disagree": 0}, "mean_difference": 0.055, "mean_absolute_difference_as_percent_of_the_mean_size": 6.1, "mean_absolute_difference_in_changes_between_members_as_percent_of_their_mean_size": 5.9}, "rev-vdW-DF2 against r²SCAN+rVV10": {"on_each_member's_sign": {"agree": 2, "disagree": 0}, "on_each_pair's_order": {"agree": 1, "disagree": 0}, "mean_difference": -0.005, "mean_absolute_difference_as_percent_of_the_mean_size": 1.7, "mean_absolute_difference_in_changes_between_members_as_percent_of_their_mean_size": 17.6}, "ωB97M-V against r²SCAN+rVV10": {"on_each_member's_sign": {"agree": 2, "disagree": 0}, "on_each_pair's_order": {"agree": 1, "disagree": 0}, "mean_difference": 0.06, "mean_absolute_difference_as_percent_of_the_mean_size": 6.7, "mean_absolute_difference_in_changes_between_members_as_percent_of_their_mean_size": 47.1}, "CCSD(T) on a cluster against r²SCAN+rVV10": {"on_each_member's_sign": {"agree": 2, "disagree": 0}, "on_each_pair's_order": {"agree": 1, "disagree": 0}, "mean_difference": 0.12, "mean_absolute_difference_as_percent_of_the_mean_size": 13.4, "mean_absolute_difference_in_changes_between_members_as_percent_of_their_mean_size": 23.5}, "RPBE against r²SCAN+rVV10": {"on_each_member's_sign": {"agree": 2, "disagree": 0}, "on_each_pair's_order": {"agree": 1, "disagree": 0}, "mean_difference": 0.22, "mean_absolute_difference_as_percent_of_the_mean_size": 24.6, "mean_absolute_difference_in_changes_between_members_as_percent_of_their_mean_size": 164.7}}}, {"quantity": "the saddle's energy from the gas, in eV", "methods_and_checks": ["Plane-wave PAW DFT on slabs in the DFT code, with no zero-point terms. A learned potential proposed the structures, r²SCAN+rVV10 converged them, and any other method is a single point on those. This sort of step missed our check against measurements. Against 4 measured apparent activation energies, of silanes with silica's OH and of water with Al–CH₃, with zero-point terms added, r²SCAN+rVV10 was off by 0.27 eV on average (31% of their mean size), and too low in 2. On the same structures the error was 0.26 eV (30%) in HSE06-D3(BJ), 0.28 eV (33%) in rev-vdW-DF2, 0.48 eV (56%) in RPBE. Of 5 differences over 0.3 eV between those cases, r²SCAN+rVV10 had the right sign in 3, and was off by 0.45 eV (55%) on average. One reference was measured in supercritical CO₂, and one is our slope through two measured rates. No barrier of a metal precursor, or on a nitride, was checked. As a rough test of energies, one molecule's ligand exchanges in r²SCAN+rVV10 released this share of a whole cycle's measured heat, which includes the film's condensation: 72% for Al₂O₃. RPBE has no dispersion term, so can put a state that dispersion binds, as it does a large adsorbed molecule, far too high. The methods' agreement is therefore also counted without it. A value “on a cluster” is a hybrid's on the slab, corrected to the named method on a cluster that is cut from it, and so isn't independent of that hybrid's."], "members": [{"member": "Cl", "note": "Its own record lists a doubt. It lies at whichever site of one amorphous patch its own search chose, so a difference from another member can be that of their sites.", "r²SCAN+rVV10": 0.22, "CCSD(T) on a cluster": 0.4, "HSE06-D3(BJ)": 0.33, "rev-vdW-DF2": 0.29, "RPBE": 0.83, "ωB97M-V": 0.31}, {"member": "OMe", "note": "It lies at whichever site of one amorphous patch its own search chose, so a difference from another member can be that of their sites.", "r²SCAN+rVV10": 0.57, "CCSD(T) on a cluster": 0.79, "HSE06-D3(BJ)": 0.7, "rev-vdW-DF2": 0.67, "RPBE": 1.34, "ωB97M-V": 0.75}], "agreement": {"margin": 0.03, "all methods but CCSD(T) on a cluster and RPBE": {"on_each_member's_sign": {"agree": 2, "disagree": 0}, "on_each_pair's_order": {"agree": 1, "disagree": 0}}, "all methods": {"on_each_member's_sign": {"agree": 2, "disagree": 0}, "on_each_pair's_order": {"agree": 1, "disagree": 0}}, "HSE06-D3(BJ) against r²SCAN+rVV10": {"on_each_member's_sign": {"agree": 2, "disagree": 0}, "on_each_pair's_order": {"agree": 1, "disagree": 0}, "mean_difference": 0.12, "mean_absolute_difference_as_percent_of_the_mean_size": 30.4, "mean_absolute_difference_in_changes_between_members_as_percent_of_their_mean_size": 5.7}, "rev-vdW-DF2 against r²SCAN+rVV10": {"on_each_member's_sign": {"agree": 2, "disagree": 0}, "on_each_pair's_order": {"agree": 1, "disagree": 0}, "mean_difference": 0.085, "mean_absolute_difference_as_percent_of_the_mean_size": 21.5, "mean_absolute_difference_in_changes_between_members_as_percent_of_their_mean_size": 8.6}, "ωB97M-V against r²SCAN+rVV10": {"on_each_member's_sign": {"agree": 2, "disagree": 0}, "on_each_pair's_order": {"agree": 1, "disagree": 0}, "mean_difference": 0.135, "mean_absolute_difference_as_percent_of_the_mean_size": 34.2, "mean_absolute_difference_in_changes_between_members_as_percent_of_their_mean_size": 25.7}, "CCSD(T) on a cluster against r²SCAN+rVV10": {"on_each_member's_sign": {"agree": 2, "disagree": 0}, "on_each_pair's_order": {"agree": 1, "disagree": 0}, "mean_difference": 0.2, "mean_absolute_difference_as_percent_of_the_mean_size": 50.6, "mean_absolute_difference_in_changes_between_members_as_percent_of_their_mean_size": 11.4}, "RPBE against r²SCAN+rVV10": {"on_each_member's_sign": {"agree": 2, "disagree": 0}, "on_each_pair's_order": {"agree": 1, "disagree": 0}, "mean_difference": 0.69, "mean_absolute_difference_as_percent_of_the_mean_size": 174.7, "mean_absolute_difference_in_changes_between_members_as_percent_of_their_mean_size": 45.7}}}, {"quantity": "the adsorption energy, in eV", "methods_and_checks": ["Plane-wave PAW DFT on slabs in the DFT code, with no zero-point terms. A learned potential proposed the structures, r²SCAN+rVV10 converged them, and any other method is a single point on those. This sort of step missed our check against measurements. Against 4 measured apparent activation energies, of silanes with silica's OH and of water with Al–CH₃, with zero-point terms added, r²SCAN+rVV10 was off by 0.27 eV on average (31% of their mean size), and too low in 2. On the same structures the error was 0.26 eV (30%) in HSE06-D3(BJ), 0.28 eV (33%) in rev-vdW-DF2, 0.48 eV (56%) in RPBE. Of 5 differences over 0.3 eV between those cases, r²SCAN+rVV10 had the right sign in 3, and was off by 0.45 eV (55%) on average. One reference was measured in supercritical CO₂, and one is our slope through two measured rates. No barrier of a metal precursor, or on a nitride, was checked. As a rough test of energies, one molecule's ligand exchanges in r²SCAN+rVV10 released this share of a whole cycle's measured heat, which includes the film's condensation: 72% for Al₂O₃. RPBE has no dispersion term, so can put a state that dispersion binds, as it does a large adsorbed molecule, far too high. The methods' agreement is therefore also counted without it. A value “on a cluster” is a hybrid's on the slab, corrected to the named method on a cluster that is cut from it, and so isn't independent of that hybrid's."], "members": [{"member": "Cl", "note": "Its own record lists a doubt. It lies at whichever site of one amorphous patch its own search chose, so a difference from another member can be that of their sites.", "r²SCAN+rVV10": -0.58, "CCSD(T) on a cluster": -0.51, "HSE06-D3(BJ)": -0.53, "rev-vdW-DF2": -0.5, "RPBE": -0.06, "ωB97M-V": -0.53}, {"member": "OMe", "note": "It lies at whichever site of one amorphous patch its own search chose, so a difference from another member can be that of their sites.", "r²SCAN+rVV10": -0.41, "CCSD(T) on a cluster": -0.33, "HSE06-D3(BJ)": -0.34, "rev-vdW-DF2": -0.32, "RPBE": 0.06, "ωB97M-V": -0.33}], "agreement": {"margin": 0.03, "all methods but CCSD(T) on a cluster and RPBE": {"on_each_member's_sign": {"agree": 2, "disagree": 0}, "on_each_pair's_order": {"agree": 1, "disagree": 0}}, "all methods": {"on_each_member's_sign": {"agree": 1, "disagree": 1}, "on_each_pair's_order": {"agree": 1, "disagree": 0}}, "HSE06-D3(BJ) against r²SCAN+rVV10": {"on_each_member's_sign": {"agree": 2, "disagree": 0}, "on_each_pair's_order": {"agree": 1, "disagree": 0}, "mean_difference": 0.06, "mean_absolute_difference_as_percent_of_the_mean_size": 12.1, "mean_absolute_difference_in_changes_between_members_as_percent_of_their_mean_size": 11.8}, "rev-vdW-DF2 against r²SCAN+rVV10": {"on_each_member's_sign": {"agree": 2, "disagree": 0}, "on_each_pair's_order": {"agree": 1, "disagree": 0}, "mean_difference": 0.085, "mean_absolute_difference_as_percent_of_the_mean_size": 17.2, "mean_absolute_difference_in_changes_between_members_as_percent_of_their_mean_size": 5.9}, "ωB97M-V against r²SCAN+rVV10": {"on_each_member's_sign": {"agree": 2, "disagree": 0}, "on_each_pair's_order": {"agree": 1, "disagree": 0}, "mean_difference": 0.065, "mean_absolute_difference_as_percent_of_the_mean_size": 13.1, "mean_absolute_difference_in_changes_between_members_as_percent_of_their_mean_size": 17.6}, "CCSD(T) on a cluster against r²SCAN+rVV10": {"on_each_member's_sign": {"agree": 2, "disagree": 0}, "on_each_pair's_order": {"agree": 1, "disagree": 0}, "mean_difference": 0.075, "mean_absolute_difference_as_percent_of_the_mean_size": 15.2, "mean_absolute_difference_in_changes_between_members_as_percent_of_their_mean_size": 5.9}, "RPBE against r²SCAN+rVV10": {"on_each_member's_sign": {"agree": 1, "disagree": 1}, "on_each_pair's_order": {"agree": 1, "disagree": 0}, "mean_difference": 0.495, "mean_absolute_difference_as_percent_of_the_mean_size": 100.0, "mean_absolute_difference_in_changes_between_members_as_percent_of_their_mean_size": 29.4}}}, {"quantity": "the reaction energy, in eV", "methods_and_checks": ["Plane-wave PAW DFT on slabs in the DFT code, with no zero-point terms. A learned potential proposed the structures, r²SCAN+rVV10 converged them, and any other method is a single point on those. This sort of step missed our check against measurements. Against 4 measured apparent activation energies, of silanes with silica's OH and of water with Al–CH₃, with zero-point terms added, r²SCAN+rVV10 was off by 0.27 eV on average (31% of their mean size), and too low in 2. On the same structures the error was 0.26 eV (30%) in HSE06-D3(BJ), 0.28 eV (33%) in rev-vdW-DF2, 0.48 eV (56%) in RPBE. Of 5 differences over 0.3 eV between those cases, r²SCAN+rVV10 had the right sign in 3, and was off by 0.45 eV (55%) on average. One reference was measured in supercritical CO₂, and one is our slope through two measured rates. No barrier of a metal precursor, or on a nitride, was checked. As a rough test of energies, one molecule's ligand exchanges in r²SCAN+rVV10 released this share of a whole cycle's measured heat, which includes the film's condensation: 72% for Al₂O₃. RPBE has no dispersion term, so can put a state that dispersion binds, as it does a large adsorbed molecule, far too high. The methods' agreement is therefore also counted without it. A value “on a cluster” is a hybrid's on the slab, corrected to the named method on a cluster that is cut from it, and so isn't independent of that hybrid's."], "members": [{"member": "Cl", "note": "Its own record lists a doubt. It lies at whichever site of one amorphous patch its own search chose, so a difference from another member can be that of their sites.", "r²SCAN+rVV10": -0.21, "CCSD(T) on a cluster": -0.2, "HSE06-D3(BJ)": -0.1, "rev-vdW-DF2": -0.16, "RPBE": -0.06, "ωB97M-V": -0.17}, {"member": "OMe", "note": "In RPBE another of its products lies lower. It lies at whichever site of one amorphous patch its own search chose, so a difference from another member can be that of their sites.", "r²SCAN+rVV10": 0.06, "HSE06-D3(BJ)": 0.1, "rev-vdW-DF2": 0.13, "RPBE": 0.17, "ωB97M-V": 0.09}], "agreement": {"margin": 0.03, "all methods but CCSD(T) on a cluster and RPBE": {"on_each_member's_sign": {"agree": 2, "disagree": 0}, "on_each_pair's_order": {"agree": 1, "disagree": 0}}, "all methods": {"on_each_member's_sign": {"agree": 2, "disagree": 0}, "on_each_pair's_order": {"agree": 1, "disagree": 0}}, "HSE06-D3(BJ) against r²SCAN+rVV10": {"on_each_member's_sign": {"agree": 2, "disagree": 0}, "on_each_pair's_order": {"agree": 1, "disagree": 0}, "mean_difference": 0.075, "mean_absolute_difference_as_percent_of_the_mean_size": 55.6, "mean_absolute_difference_in_changes_between_members_as_percent_of_their_mean_size": 25.9}, "rev-vdW-DF2 against r²SCAN+rVV10": {"on_each_member's_sign": {"agree": 2, "disagree": 0}, "on_each_pair's_order": {"agree": 1, "disagree": 0}, "mean_difference": 0.06, "mean_absolute_difference_as_percent_of_the_mean_size": 44.4, "mean_absolute_difference_in_changes_between_members_as_percent_of_their_mean_size": 7.4}, "ωB97M-V against r²SCAN+rVV10": {"on_each_member's_sign": {"agree": 2, "disagree": 0}, "on_each_pair's_order": {"agree": 1, "disagree": 0}, "mean_difference": 0.035, "mean_absolute_difference_as_percent_of_the_mean_size": 25.9, "mean_absolute_difference_in_changes_between_members_as_percent_of_their_mean_size": 3.7}, "RPBE against r²SCAN+rVV10": {"on_each_member's_sign": {"agree": 2, "disagree": 0}, "on_each_pair's_order": {"agree": 1, "disagree": 0}, "mean_difference": 0.13, "mean_absolute_difference_as_percent_of_the_mean_size": 96.3, "mean_absolute_difference_in_changes_between_members_as_percent_of_their_mean_size": 14.8}}}]}